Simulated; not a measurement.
{"formula": "Ca4CoO6", "space_group": "R-3c", "property": "a calculation that gave no result", "of": {"calculation": "a slab", "settings": {"faces": 3, "most_electrons": 3000, "hybrid_electrons": 1650, "states": true, "thickness": 12, "hybrid": true}, "face": "(1 0 -1 1)", "cut": "3 of 3"}, "method": {"name": "a slab, for the crystal as relaxed in r²SCAN+U (U = 2.3 eV on Co)", "program": "dft"}, "notes": ["The remaining notes are on the crystal's structure and ground state.", "In our tests on oxides, the gap in r²SCAN with a U missed measured ones by 0.5 eV on average, and was about as often too wide as too narrow.", "r²SCAN+U can choose the wrong magnetic order, or give one to a crystal that really has none."], "structure": {"cell": {"a": 9.114, "c": 11.065}, "sites": [["Ca", "6a", 0, 0, 0.25], ["Ca", "18e", 0.369, 0, 0.25], ["Co", "6b", 0, 0, 0], ["O", "36f", 0.0293, 0.1846, 0.4003]], "relaxed_in": "r²SCAN+U (U = 2.3 eV on Co)", "starting_structure": "a calculated one from the Alexandria database"}, "ground_state": {"method": "r²SCAN+U", "program": "dft", "energy_above_hull_meV_per_atom": 20, "magnetic_order": "antiferromagnetic"}, "notes_on_the_results": {"notes": ["The slab of (1 0 -1 1) gave no values. A run needed more time or memory than it was given."]}, "run_times": {"this_calculation": ["The learned potential PET-OMat, first guess at the structure, which DFT may not use (22 atoms): 14 s on 4 vCPUs (AMD EPYC).", "The learned potential PET-OMat, screening and relaxations of candidate slabs, 4 runs: from 48 s (at most 96 atoms, 1 face) to 3.6 min (at most 96 atoms, 10 faces) on 16 vCPUs, summing to 9.8 min.", "r²SCAN+U relaxation in a fixed cell, 11 runs (spin-polarised): from 43 s (22 atoms, 63 k-points, 5 steps) to 7.4 min (66 atoms, 4 k-points, cell with vacuum, 7 steps) on 16 vCPUs, summing to 35 min.", "r²SCAN+U single point, 16 runs (spin-polarised): from 15 s (22 atoms, 63 k-points) to 14 min (110 atoms, 9 k-points, cell with vacuum) on 16 vCPUs, summing to 68 min.", "r²SCAN+U single point with band energies, 4 runs (spin-polarised): from 12 s (22 atoms, 32 k-points, bands at 1 k-point) to 23 min (110 atoms, 12 k-points, bands at 17 k-points, cell with vacuum) on 16 vCPUs, summing to 38 min.", "HSE06 single point with band energies (22 atoms, 32 k-points, bands at 2 k-points, spin-polarised): 92 s on 16 vCPUs (AMD EPYC).", "HSE06 single point, with its SCF unconverged (66 atoms, 4 k-points, spin-polarised, cell with vacuum): 12 min on 16 vCPUs (AMD EPYC).", "HSE06 single point (66 atoms, 4 k-points, spin-polarised, cell with vacuum): 1.9 h on 16 vCPUs (AMD EPYC).", "r²SCAN+U relaxation in a fixed cell, with its SCF unconverged (88 atoms, 6 k-points, spin-polarised, cell with vacuum): 22 min on 16 vCPUs (Intel Xeon).", "r²SCAN+U relaxation in a fixed cell, unfinished (88 atoms, 6 k-points, spin-polarised, cell with vacuum): 5.0 h on 32 vCPUs (Intel Xeon).", "r²SCAN+U single point, with its SCF unconverged, 2 runs (110 atoms, 36 k-points, spin-polarised, cell with vacuum): 2.5 to 4.5 h each on 32 vCPUs (Intel Xeon).", "r²SCAN+U single point, out of memory (110 atoms, 36 k-points, spin-polarised, cell with vacuum): 25 s on 32 vCPUs (Intel Xeon).", "Together these used 465 vCPU-hours."]}}